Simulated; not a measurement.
{"reaction": "RuCpH(CO)2 → RuCpH(CO) + CO", "what": "Loss of CO from dicarbonyl(cyclopentadienyl)hydridoruthenium as a neutral molecule, in the gas", "ligands": {"Cp": "cyclopentadienyl", "CO": "carbonyl"}, "about": "Each species is calculated as one uncharged molecule in vacuum, in its lowest form found, whatever its form in a real solid, liquid or vapour. Molecules are chosen to fill series, and some have never been made.", "series": ["Loss of CO from RuCp(CO)2Z as a neutral molecule, in the gas"], "method": {"program": "The DFT code, in Gaussian basis sets, with all electrons and scalar relativity (X2C).", "structures": "Shapes, conformers and spins were searched with the learned potential OrbMol-v2. The lowest few of each spin were then relaxed in PBE0-D3(BJ), which also gave the harmonic vibrations. That used x2c-TZVPPall on C and H, and the energies' basis on other atoms.", "energies": "Single points on those structures, each with a search for lower electronic states, in x2c-TZVPPall (quadruple zeta from K on) with added diffuse functions, and with no counterpoise correction. Open shells are unrestricted, and so is a singlet where that lowers it. Each species has the spin that is lowest in ωB97M-V, which is the main method. ωB97M(2) is a double hybrid. Its second-order term can fail badly for a partly filled d shell, above all in the first row.", "CCSD(T)": "On restricted Hartree–Fock orbitals, in x2c-TZVPPall, plus MP2's change on going to x2c-QZVPPall with added diffuse functions. Hf to Hg instead have cc-pwCVTZ-PP and cc-pwCVQZ-PP, with core potentials. The valence is correlated, with any shells just under it, and the rest is frozen. It isn't extrapolated to a complete basis.", "thermal_terms": "An ideal gas at 1 bar, of rigid rotors with PBE0-D3(BJ)'s unscaled harmonic vibrations. The entropy of modes under about 100 cm⁻¹ is damped by Grimme's formula. Only one conformer counts, so entropies and free energies of floppy molecules are rough. All the methods share these terms, and the spin–orbit shift.", "charges_and_bond_orders": "Intrinsic charges and spin populations come from the DFT code's own form of intrinsic atomic orbitals, and bond orders are Wiberg–Mayer indices in similar orbitals.", "spin_orbit_coupling": "Its shift is that of self-consistent two-component PBE0, in a triple-zeta basis with spin–orbit core potentials on heavy atoms. A light degenerate radical has its first-order lowering instead, and a free F, Cl or Br atom has its hydride's shift plus that lowering (an atom's from the DFT code's built-in PBE atom)."}, "check_against_measurements": "On 25 measured binding enthalpies of neutral ligands (mostly CO on transition metals, and amines and ethers on group 13), ωB97M-V is off by a mean of 13 kJ/mol (12%), and misses the marks that were set beforehand. Its changes between like molecules are 52% off, and 23 of the 27 clear ones have the right sign. The other methods' mean errors are PBE0-D3(BJ) 14% (a miss), r²SCAN-D4 17% (a miss), ωB97M(2) 27% (a miss), CCSD(T) 9.9% on 18. CCSD(T)'s leaves out 2 cases with a free Cu atom or opposed spins, withheld by a rule made after this check showed that such values can be far off.", "check_of_the_search": "Of 139 random reactions that were searched again, with 2.5 times the effort and other random starts, 0 of 263 species and 2 of 32 saddles came out over 4 kJ/mol lower. The largest fall in a barrier was 41 kJ/mol (13%). The reaction enthalpies moved by a mean of 0.1 kJ/mol (0.04%). That leaves out 1 whose repeat hadn't ended.", "products_less_reactants": {"enthalpy_at_298_K_kJ_per_mol": {"ωB97M-V": 227.3, "PBE0-D3(BJ)": 257.6, "r²SCAN-D4": 269.1, "ωB97M(2)": 248.0, "CCSD(T)": 240.8}, "agreement": "The 5 values agree on its sign. They span 42 kJ/mol, or 18% of ωB97M-V's.", "its_parts_kJ_per_mol": {"ωB97M-V electronic energy": 236.9, "spin–orbit shift": -0.6, "PBE0-D3(BJ) zero-point energy": -12.5, "heating to 298 K": 3.5}, "PBE0-D3(BJ)_entropy_at_298_K_J_per_mol_K": 164, "ωB97M-V_Gibbs_energy_at_1_bar_kJ_per_mol": {"298 K": 178, "500 K": 145, "700 K": 111}, "D3(BJ)_dispersion's_part_of_PBE0's_value_kJ_per_mol": 8.7}, "the_broken_bond_in_PBE0-D3(BJ)": {"ligand": "CO", "distances_Å": {"Ru–C": 1.856}, "bond_order": 1.08, "relaxed_force_constant_N_per_m": 353, "ligand's_intrinsic_charge_e": -0.07, "ligand's_Bader_charge_e": -0.18, "electronic_energy_to_part_the_unrelaxed_fragments_kJ_per_mol": 283, "their_relaxation_afterwards_kJ_per_mol": {"the rest": -14, "the ligand": -2}}, "ceilings_on_the_rate": {"method": "A rough ceiling, as no path was searched: the equilibrium constant, times the rate at which the two products would rejoin if every collision of hard spheres 5 Å across did so, and at most kT/h. A barrier to rejoining, a change of spin or the need to line up makes the real rate lower, perhaps by powers of ten. It's the forward rate alone, in the high-pressure limit, so a small molecule at a reactor's pressure can be far slower, and a surface far faster. The rates aren't checked against measurements, and an error of 10 kJ/mol changes one 8-fold at 300 °C. The methods share their entropies, whose error can be tenfold too, and isn't in the spread.", "200 °C": {"log10_of_the_rate_per_s": {"ωB97M-V": -6.6, "PBE0-D3(BJ)": -9.9, "r²SCAN-D4": -11.2, "ωB97M(2)": -8.8, "CCSD(T)": -8.1}, "spread_across_methods_in_powers_of_ten": 4.6, "in_ωB97M-V": {"set_by": "the products' parting", "ΔH_kJ_per_mol": 227, "log10_of_the_prefactor_of_exp(−ΔH/RT)_per_s": 18.5}}, "300 °C": {"log10_of_the_rate_per_s": {"ωB97M-V": -2.2, "PBE0-D3(BJ)": -5.0, "r²SCAN-D4": -6.0, "ωB97M(2)": -4.1, "CCSD(T)": -3.4}, "spread_across_methods_in_powers_of_ten": 3.8, "in_ωB97M-V": {"set_by": "the products' parting", "ΔH_kJ_per_mol": 226, "log10_of_the_prefactor_of_exp(−ΔH/RT)_per_s": 18.4}}, "400 °C": {"log10_of_the_rate_per_s": {"ωB97M-V": 0.9, "PBE0-D3(BJ)": -1.5, "r²SCAN-D4": -2.4, "ωB97M(2)": -0.8, "CCSD(T)": -0.2}, "spread_across_methods_in_powers_of_ten": 3.2, "in_ωB97M-V": {"set_by": "the products' parting", "ΔH_kJ_per_mol": 225, "log10_of_the_prefactor_of_exp(−ΔH/RT)_per_s": 18.3}}}, "species": [{"species": "RuCpH(CO)2", "name": "dicarbonyl(cyclopentadienyl)hydridoruthenium", "formula": "C7H6O2Ru", "spin": "singlet", "spins_tried": ["singlet", "triplet", "quintet"], "starts_relaxed": {"by the learned potential": 38, "by DFT, until clearly higher": 6}, "in_PBE0-D3(BJ)": {"bonds_to_the_centre": [{"ligand": "Cp", "count": 1, "binds": "by 5 of its 5 possible donor atoms", "distances_Å": {"Ru–C": [2.256, 2.257, 2.26, 2.271, 2.273]}, "sum_of_those_bonds'_orders": 1.09, "ligand's_intrinsic_charge_e": -0.3}, {"ligand": "H", "count": 1, "distances_Å": {"Ru–H": 1.588}, "bond_order": 0.69, "relaxed_force_constant_N_per_m": 251, "ligand's_intrinsic_charge_e": -0.11}, {"ligand": "CO", "count": 2, "distances_Å": {"Ru–C": 1.856}, "bond_order": 1.08, "relaxed_force_constant_N_per_m": 353, "ligand's_intrinsic_charge_e": -0.07}], "angles_degrees": {"C–Ru–C": [90], "C–Ru–Cp": [131], "C–Ru–H": [84], "Cp–Ru–H": [121]}, "centre's_charge_e": {"intrinsic": 0.55, "Bader": 0.7}, "dipole_moment_D": 3.47, "highest_filled_level_eV": -6.78, "orbital_gap_eV": 6.06, "zero_point_energy_kJ_per_mol": 289.3, "entropy_at_298_K_J_per_mol_K": 401, "strongest_harmonic_infrared_bands_[cm⁻¹,km/mol]": [[547, 76], [759, 86], [2074, 991], [2094, 53], [2129, 838]], "atoms_Å": "Ru 0.000 0.000 0.000; C 0.838 -2.060 -0.401; C 1.260 -1.649 0.887; C 0.095 -1.503 1.702; C -1.032 -1.806 0.912; C -0.576 -2.144 -0.400; H 1.481 -2.252 -1.245; H 2.280 -1.505 1.204; H 0.083 -1.213 2.741; H -2.060 -1.789 1.238; H -1.194 -2.443 -1.231; H 0.749 0.513 -1.303; C -1.421 0.981 -0.681; O -2.302 1.571 -1.111; C 0.705 1.540 0.760; O 1.155 2.480 1.231"}}, {"species": "RuCpH(CO)", "name": "carbonyl(cyclopentadienyl)hydridoruthenium", "formula": "C6H6ORu", "spin": "singlet", "spins_tried": ["singlet", "triplet", "quintet"], "starts_relaxed": {"by the learned potential": 54, "by DFT, until clearly higher": 6}, "in_PBE0-D3(BJ)": {"bonds_to_the_centre": [{"ligand": "Cp", "count": 1, "binds": "by 5 of its 5 possible donor atoms", "distances_Å": {"Ru–C": [2.107, 2.138, 2.229, 2.271, 2.278]}, "sum_of_those_bonds'_orders": 1.67, "ligand's_intrinsic_charge_e": -0.21}, {"ligand": "H", "count": 1, "distances_Å": {"Ru–H": 1.606}, "bond_order": 0.7, "relaxed_force_constant_N_per_m": 225, "ligand's_intrinsic_charge_e": -0.19}, {"ligand": "CO", "count": 1, "distances_Å": {"Ru–C": 1.852}, "bond_order": 1.17, "relaxed_force_constant_N_per_m": 316, "ligand's_intrinsic_charge_e": -0.11}], "angles_degrees": {"C–Ru–Cp": [129], "C–Ru–H": [85], "Cp–Ru–H": [124]}, "centre's_charge_e": {"intrinsic": 0.52, "Bader": 0.63}, "dipole_moment_D": 3.03, "highest_filled_level_eV": -6.08, "orbital_gap_eV": 3.55, "zero_point_energy_kJ_per_mol": 263.4, "entropy_at_298_K_J_per_mol_K": 367, "strongest_harmonic_infrared_bands_[cm⁻¹,km/mol]": [[586, 36], [745, 39], [821, 34], [2012, 187], [2072, 1059]], "atoms_Å": "Ru 0.000 0.000 0.000; C 1.607 1.345 -0.760; C 0.356 2.005 -0.542; C 0.083 1.952 0.870; C 1.142 1.262 1.513; C 2.043 0.861 0.491; H 2.109 1.221 -1.705; H -0.238 2.516 -1.282; H -0.775 2.391 1.354; H 1.244 1.071 2.569; H 2.923 0.252 0.646; H -0.512 -0.435 -1.459; C -1.743 -0.333 0.529; O -2.833 -0.449 0.868"}}, {"species": "CO", "name": "carbon monoxide", "formula": "CO", "smiles": "[C-]#[O+]", "spin": "singlet"}], "run_times": ["search over shapes, conformers and spins, with the learned potential OrbMol-v2, 3 runs (2 to 16 atoms): 11 to 126 s each on 4 vCPUs (AMD EPYC, Intel Xeon).", "PBE0-D3(BJ) relaxations and vibrations, in the DFT code, 2 runs (14 to 16 atoms): 476 to 541 s each on 8 vCPUs (AMD EPYC).", "single points in four functionals, with PBE0's charges and bond orders, in the DFT code, 2 runs (14 to 16 atoms): 127 to 344 s each on 8 vCPUs (AMD EPYC).", "PBE0-D3(BJ) relaxations and vibrations, in the DFT code (2 atoms): 6 s on 4 vCPUs (AMD EPYC).", "single points in four functionals, with PBE0's charges and bond orders, in the DFT code (2 atoms): 9 s on 4 vCPUs (AMD EPYC).", "PBE0 single points without and with spin–orbit coupling, in the DFT code (16 atoms): 12 s on 8 vCPUs (AMD EPYC).", "CCSD(T) in a triple-zeta basis, and MP2 in a quadruple-zeta one, in the DFT code, 2 runs (14 to 16 atoms): 338 to 539 s each on 16 vCPUs (AMD EPYC).", "PBE0 single points without and with spin–orbit coupling, in the DFT code, 2 runs (2 to 14 atoms): 3 to 32 s each on 4 vCPUs (AMD EPYC).", "CCSD(T) in a triple-zeta basis, and MP2 in a quadruple-zeta one, in the DFT code (2 atoms): 3 s on 4 vCPUs (AMD EPYC).", "PBE0-D3(BJ) single points of the two unrelaxed fragments, in the DFT code (14 atoms): 53 s on 4 vCPUs (AMD EPYC)."]}